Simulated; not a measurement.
{"formula": "Ba2PdPt2", "space_group": "Immm", "property": "electric field gradients and quadrupole couplings", "method": {"name": "r²SCAN", "program": "our DFT code", "known_error": "These runs use's own PAW data, which differ from the ground state's."}, "notes": ["The gradients are for atoms at rest. Vzz is the tensor's principal value of largest size. A coupling is the size of eQVzz/h, for the isotope's tabulated quadrupole moment Q (Stone, IAEA, INDC(NDS)-0833, 2021).", "Spin–orbit coupling is left out, which can move the gradients at and beside Pt. In our tests it moved some heavy elements' by next to nothing, and Bi's in Bi₂Se₃ by over half.", "We haven't compared a gradient at Pt with measurement, so the known error doesn't cover it."], "caution": "Some of these results are doubtful; see the notes after them.", "values": {"sites": {"Ba": {"Vzz_1e21_V_per_m2": -10.4, "asymmetry": 0.76, "isotope": "137Ba", "quadrupole_coupling_size_MHz": 59.1, "highest_NQR_line_MHz": 32.3}, "Pd": {"Vzz_1e21_V_per_m2": 9.42, "asymmetry": 0.88, "isotope": "105Pd", "quadrupole_coupling_size_MHz": 150, "highest_NQR_line_MHz": 40.5}, "Pt": {"Vzz_1e21_V_per_m2": 31.4, "asymmetry": 0.88, "Vzz_axis": "along c"}}}, "structure": {"cell": {"a": 4.767, "b": 5.554, "c": 9.525}, "sites": [["Ba", "4i", 0, 0, 0.3067], ["Pd", "2b", 0, 0.5, 0.5], ["Pt", "4g", 0, 0.2535, 0]], "relaxed_in": "r²SCAN", "starting_structure": "a calculated one from the Alexandria database"}, "ground_state": {"method": "r²SCAN", "program": "our DFT code", "energy_above_hull_meV_per_atom": 38, "magnetic_order": "none"}, "notes_on_the_results": {"notes": ["By Löwdin's projections in our DFT code, Pt's d orbitals hold 9.11 electrons, and dxy + dx²−y² − (dxz + dyz)/2 − dz² is −0.11, with z along the axis of Vzz. These counts move charge from anions to cations, so they compare only between sites with like neighbours, and to about 0.03 electron. A positive imbalance makes Vzz more positive, but uneven p orbitals, which aren't counted, often outweigh it.", "The gradient at Pd and Pt is what is left of large parts that cancel. In our repeats of gradients over 0.3 × 10²¹ V/m² that passed our other checks, our DFT code's and VASP's sizes differed by over a quarter at 3 of 36 sites of Pd.", "At Ba and Pd, a coarser mesh of k-points may change the gradient by up to a quarter, or by 0.04 × 10²¹ V/m² where it is small.", "Where the asymmetry is near 1, Vzz's sign and axis say little."]}, "run_times": {"this_property": ["Our DFT code, r²SCAN single point with electric field gradients (5 atoms, 3,456 k-points): 72 s on 4 vCPUs (Intel Xeon).", "Our DFT code, r²SCAN single point with electric field gradients on a coarser k-mesh as a check (5 atoms, 1,568 k-points): 55 s on 4 vCPUs (Intel Xeon).", "Our DFT code, r²SCAN single point (5 atoms, 784 k-points): 20 s on 4 vCPUs (AMD EPYC).", "Together these used 9.8 vCPU-minutes."]}}